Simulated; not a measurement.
{"series": "On α-AlF₃(01-12) with one added AlF₃ unit, one Al atom takes 1 of an anionic ligand in exchange for the surface's halide", "what_changes": "the ligand", "about": "These values are gathered from the members' own records, and the series may have further members that aren't given here. A pair of members is compared in the methods that have both. The methods disagree on it if two put it in opposite orders, each by more than any stated margin, and it's otherwise too close to tell if one is within that margin. Signs are counted likewise. A percentage is null where the mean size is within the margin. Agreement between methods doesn't show that they're right.", "quantities": [{"quantity": "the energy to take up the last ligand from its acid, in eV", "methods_and_checks": ["A model of a step in thermal atomic layer etching. Materials and reagents are varied systematically, so this pair needn't be a known or workable etch. Each value is the energy of its equation's right side less the left, so a large positive one is a very unfavourable step. What isn't in square brackets is a gas. Each gas is the one written molecule, though some would condense or form dimers, as those of Al and Ga do strongly. Plane-wave PAW DFT, with no zero-point terms. Learned potentials proposed the structures, r²SCAN+rVV10 converged them, and any other method is a single point on those. RPBE has no dispersion term, so can put a state that dispersion binds, as it does a large adsorbed molecule, far too high. This sort missed our check against the temperatures at which chlorosilanes and TiCl₄ begin to etch fluoride powders, which tests only an order. Over 17 cases, the energy of an atom's whole removal from one flat face in r²SCAN+rVV10 put 28 of 38 like pairs (74%) in the measured order, where the mark was 75% and chance gives 50%. Those cases rest on seven slabs, and no other ligand or sort of surface was tested. With two or more ligands on the atom, one search alone can miss a far lower form. "], "members": [{"member": "Br", "note": "[surface] + HBr → [Al with 1 Br] + HF.", "r²SCAN+rVV10": 0.36, "HSE06-D3(BJ)": 0.23, "rev-vdW-DF2": 0.36, "RPBE": 0.34, "ωB97M-V": 0.32}, {"member": "CF₃COO", "note": "[surface] + CF₃COOH → [Al with 1 CF₃COO] + HF. With 1 CF₃COO, the Al atom has moved 4.6 Å from its site. By a learned potential, the surface with 1 CF₃COO on its Al atom and 1 F fewer is metastable by about 0.6 eV.", "r²SCAN+rVV10": -0.5, "HSE06-D3(BJ)": -0.5, "rev-vdW-DF2": -0.5, "RPBE": -0.12, "ωB97M-V": -0.56}, {"member": "CH₃", "note": "[surface] + CH₄ → [Al with 1 CH₃] + HF.", "r²SCAN+rVV10": 1.87, "HSE06-D3(BJ)": 1.71, "rev-vdW-DF2": 1.73, "RPBE": 1.71, "ωB97M-V": 1.77}, {"member": "CH₃COO", "note": "[surface] + CH₃COOH → [Al with 1 CH₃COO] + HF. With 1 CH₃COO, the Al atom has moved 4.6 Å from its site. By a learned potential, the surface with 1 CH₃COO on its Al atom and 1 F fewer is metastable by about 0.4 eV.", "r²SCAN+rVV10": -0.78, "HSE06-D3(BJ)": -0.8, "rev-vdW-DF2": -0.78, "RPBE": -0.4, "ωB97M-V": -0.84}, {"member": "Cl", "note": "[surface] + HCl → [Al with 1 Cl] + HF.", "r²SCAN+rVV10": 0.32, "HSE06-D3(BJ)": 0.22, "rev-vdW-DF2": 0.32, "RPBE": 0.3, "ωB97M-V": 0.29}, {"member": "C₂H₅", "note": "[surface] + C₂H₆ → [Al with 1 C₂H₅] + HF.", "r²SCAN+rVV10": 1.96, "HSE06-D3(BJ)": 1.79, "rev-vdW-DF2": 1.81, "RPBE": 1.84, "ωB97M-V": 1.85}, {"member": "H", "note": "[surface] + H₂ → [Al with 1 H] + HF.", "r²SCAN+rVV10": 1.75, "HSE06-D3(BJ)": 1.55, "rev-vdW-DF2": 1.61, "RPBE": 1.48, "ωB97M-V": 1.63}, {"member": "HCOO", "note": "[surface] + HCOOH → [Al with 1 HCOO] + HF. With 1 HCOO, the Al atom has moved 4.6 Å from its site. By a learned potential, the surface with 1 HCOO on its Al atom and 1 F fewer is metastable by about 0.5 eV.", "r²SCAN+rVV10": -0.57, "HSE06-D3(BJ)": -0.58, "rev-vdW-DF2": -0.57, "RPBE": -0.27, "ωB97M-V": -0.63}, {"member": "I", "note": "[surface] + HI → [Al with 1 I] + HF.", "r²SCAN+rVV10": 0.51, "HSE06-D3(BJ)": 0.33, "rev-vdW-DF2": 0.5, "RPBE": 0.47, "ωB97M-V": 0.46}, {"member": "Me₂amd", "note": "[surface] + H(Me₂amd) → [Al with 1 Me₂amd] + HF. Me₂amd is N,N'-dimethylacetamidinate. By a learned potential, the surface with 1 Me₂amd on its Al atom and 1 F fewer is metastable by about 0.7 eV.", "r²SCAN+rVV10": 0.02, "HSE06-D3(BJ)": -0.02, "rev-vdW-DF2": -0.02, "RPBE": 0.72, "ωB97M-V": -0.06}, {"member": "NH₂", "note": "[surface] + NH₃ → [Al with 1 NH₂] + HF. With 1 NH₂, the Al atom has moved 3.4 Å from its site.", "r²SCAN+rVV10": 0.17, "HSE06-D3(BJ)": 0.08, "rev-vdW-DF2": 0.09, "RPBE": 0.26, "ωB97M-V": 0.11}, {"member": "NMe₂", "note": "[surface] + HNMe₂ → [Al with 1 NMe₂] + HF. NMe₂ is dimethylamide.", "r²SCAN+rVV10": 0.37, "HSE06-D3(BJ)": 0.32, "rev-vdW-DF2": 0.32, "RPBE": 0.93, "ωB97M-V": 0.28}, {"member": "OH", "note": "[surface] + H₂O → [Al with 1 OH] + HF. With 1 OH, the Al atom has moved 3.4 Å from its site.", "r²SCAN+rVV10": -0.02, "HSE06-D3(BJ)": -0.04, "rev-vdW-DF2": -0.05, "RPBE": 0.09, "ωB97M-V": -0.06}, {"member": "OiPr", "note": "[surface] + iPrOH → [Al with 1 OiPr] + HF. OiPr is isopropoxide.", "r²SCAN+rVV10": -0.15, "HSE06-D3(BJ)": -0.17, "rev-vdW-DF2": -0.14, "RPBE": 0.48, "ωB97M-V": -0.22}, {"member": "SCH₃", "note": "[surface] + CH₃SH → [Al with 1 SCH₃] + HF.", "r²SCAN+rVV10": 0.63, "HSE06-D3(BJ)": 0.44, "rev-vdW-DF2": 0.54, "RPBE": 0.84, "ωB97M-V": 0.6}, {"member": "acac", "note": "[surface] + Hacac → [Al with 1 acac] + HF. acac is acetylacetonate. By a learned potential, the surface with 1 acac on its Al atom and 1 F fewer is metastable by about 0.3 eV.", "r²SCAN+rVV10": -0.8, "HSE06-D3(BJ)": -0.67, "rev-vdW-DF2": -0.63, "ωB97M-V": -0.93}, {"member": "acnac", "note": "[surface] + Hacnac → [Al with 1 acnac] + HF. acnac is 4-iminopent-2-en-2-olate.", "r²SCAN+rVV10": -0.77, "HSE06-D3(BJ)": -0.76, "rev-vdW-DF2": -0.64, "RPBE": 0.5, "ωB97M-V": -1.0}, {"member": "dmae", "note": "[surface] + Hdmae → [Al with 1 dmae] + HF. dmae is 2-dimethylaminoethoxide.", "r²SCAN+rVV10": -1.16, "HSE06-D3(BJ)": -1.05, "rev-vdW-DF2": -0.96, "ωB97M-V": -1.25}, {"member": "hfac", "note": "[surface] + Hhfac → [Al with 1 hfac] + HF. hfac is hexafluoroacetylacetonate. By a learned potential, the surface with 1 hfac on its Al atom and 1 F fewer is metastable by about 0.3 eV.", "r²SCAN+rVV10": -0.66, "HSE06-D3(BJ)": -0.37, "rev-vdW-DF2": -0.42, "RPBE": 0.69, "ωB97M-V": -0.64}, {"member": "tfac", "note": "[surface] + Htfac → [Al with 1 tfac] + HF. tfac is trifluoroacetylacetonate.", "r²SCAN+rVV10": -0.8, "HSE06-D3(BJ)": -0.62, "rev-vdW-DF2": -0.6, "ωB97M-V": -0.85}]}, {"quantity": "the energy for the atom to leave with its ligands, in eV", "methods_and_checks": ["A model of a step in thermal atomic layer etching. Materials and reagents are varied systematically, so this pair needn't be a known or workable etch. Each value is the energy of its equation's right side less the left, so a large positive one is a very unfavourable step. What isn't in square brackets is a gas. Each gas is the one written molecule, though some would condense or form dimers, as those of Al and Ga do strongly. Plane-wave PAW DFT, with no zero-point terms. Learned potentials proposed the structures, r²SCAN+rVV10 converged them, and any other method is a single point on those. RPBE has no dispersion term, so can put a state that dispersion binds, as it does a large adsorbed molecule, far too high. This sort missed our check against the temperatures at which chlorosilanes and TiCl₄ begin to etch fluoride powders, which tests only an order. Over 17 cases, the energy of an atom's whole removal from one flat face in r²SCAN+rVV10 put 28 of 38 like pairs (74%) in the measured order, where the mark was 75% and chance gives 50%. Those cases rest on seven slabs, and no other ligand or sort of surface was tested. With two or more ligands on the atom, one search alone can miss a far lower form. "], "members": [{"member": "Br", "note": "[Al with 1 Br] → [vacancy] + AlF₂Br.", "r²SCAN+rVV10": 3.37, "HSE06-D3(BJ)": 3.1, "rev-vdW-DF2": 2.74, "RPBE": 1.67, "ωB97M-V": 3.21}, {"member": "CF₃COO", "note": "[Al with 1 CF₃COO] → [vacancy] + AlF₂(CF₃COO). With 1 CF₃COO, the Al atom has moved 4.6 Å from its site. By a learned potential, the surface with 1 CF₃COO on its Al atom and 1 F fewer is metastable by about 0.6 eV.", "r²SCAN+rVV10": 3.78, "HSE06-D3(BJ)": 3.46, "rev-vdW-DF2": 3.2, "RPBE": 1.86, "ωB97M-V": 3.67}, {"member": "CH₃", "note": "[Al with 1 CH₃] → [vacancy] + AlF₂(CH₃).", "r²SCAN+rVV10": 3.41, "HSE06-D3(BJ)": 3.11, "rev-vdW-DF2": 2.79, "RPBE": 1.73, "ωB97M-V": 3.24}, {"member": "CH₃COO", "note": "[Al with 1 CH₃COO] → [vacancy] + AlF₂(CH₃COO). With 1 CH₃COO, the Al atom has moved 4.6 Å from its site. By a learned potential, the surface with 1 CH₃COO on its Al atom and 1 F fewer is metastable by about 0.4 eV.", "r²SCAN+rVV10": 3.79, "HSE06-D3(BJ)": 3.49, "rev-vdW-DF2": 3.22, "RPBE": 1.9, "ωB97M-V": 3.68}, {"member": "Cl", "note": "[Al with 1 Cl] → [vacancy] + AlF₂Cl.", "r²SCAN+rVV10": 3.41, "HSE06-D3(BJ)": 3.12, "rev-vdW-DF2": 2.77, "RPBE": 1.71, "ωB97M-V": 3.24}, {"member": "C₂H₅", "note": "[Al with 1 C₂H₅] → [vacancy] + AlF₂(C₂H₅).", "r²SCAN+rVV10": 3.42, "HSE06-D3(BJ)": 3.13, "rev-vdW-DF2": 2.8, "RPBE": 1.72, "ωB97M-V": 3.26}, {"member": "H", "note": "[Al with 1 H] → [vacancy] + AlHF₂.", "r²SCAN+rVV10": 3.38, "HSE06-D3(BJ)": 3.08, "rev-vdW-DF2": 2.76, "RPBE": 1.76, "ωB97M-V": 3.2}, {"member": "HCOO", "note": "[Al with 1 HCOO] → [vacancy] + AlF₂(HCOO). With 1 HCOO, the Al atom has moved 4.6 Å from its site. By a learned potential, the surface with 1 HCOO on its Al atom and 1 F fewer is metastable by about 0.5 eV.", "r²SCAN+rVV10": 3.72, "HSE06-D3(BJ)": 3.42, "rev-vdW-DF2": 3.16, "RPBE": 1.91, "ωB97M-V": 3.61}, {"member": "I", "note": "[Al with 1 I] → [vacancy] + AlF₂I.", "r²SCAN+rVV10": 3.33, "HSE06-D3(BJ)": 3.07, "rev-vdW-DF2": 2.7, "RPBE": 1.62, "ωB97M-V": 3.18}, {"member": "Me₂amd", "note": "[Al with 1 Me₂amd] → [vacancy] + AlF₂(Me₂amd). By a learned potential, the surface with 1 Me₂amd on its Al atom and 1 F fewer is metastable by about 0.7 eV.", "r²SCAN+rVV10": 3.08, "HSE06-D3(BJ)": 2.74, "rev-vdW-DF2": 2.52, "RPBE": 0.84, "ωB97M-V": 2.99}, {"member": "NH₂", "note": "[Al with 1 NH₂] → [vacancy] + AlF₂(NH₂). With 1 NH₂, the Al atom has moved 3.4 Å from its site.", "r²SCAN+rVV10": 4.2, "HSE06-D3(BJ)": 3.91, "rev-vdW-DF2": 3.59, "RPBE": 2.41, "ωB97M-V": 4.03}, {"member": "NMe₂", "note": "[Al with 1 NMe₂] → [vacancy] + AlF₂(NMe₂).", "r²SCAN+rVV10": 4.04, "HSE06-D3(BJ)": 3.71, "rev-vdW-DF2": 3.37, "RPBE": 1.8, "ωB97M-V": 3.91}, {"member": "OH", "note": "[Al with 1 OH] → [vacancy] + AlF₂(OH). With 1 OH, the Al atom has moved 3.4 Å from its site.", "r²SCAN+rVV10": 3.98, "HSE06-D3(BJ)": 3.65, "rev-vdW-DF2": 3.34, "RPBE": 2.18, "ωB97M-V": 3.82}, {"member": "OiPr", "note": "[Al with 1 OiPr] → [vacancy] + AlF₂(OiPr).", "r²SCAN+rVV10": 4.13, "HSE06-D3(BJ)": 3.79, "rev-vdW-DF2": 3.44, "RPBE": 1.87, "ωB97M-V": 3.98}, {"member": "SCH₃", "note": "[Al with 1 SCH₃] → [vacancy] + AlF₂(SCH₃).", "r²SCAN+rVV10": 3.6, "HSE06-D3(BJ)": 3.38, "rev-vdW-DF2": 3.01, "RPBE": 1.65, "ωB97M-V": 3.45}, {"member": "acac", "note": "[Al with 1 acac] → [vacancy] + AlF₂(acac). By a learned potential, the surface with 1 acac on its Al atom and 1 F fewer is metastable by about 0.3 eV.", "r²SCAN+rVV10": 3.11, "HSE06-D3(BJ)": 2.67, "rev-vdW-DF2": 2.44, "RPBE": 0.41, "ωB97M-V": 3.03}, {"member": "acnac", "note": "[Al with 1 acnac] → [vacancy] + AlF₂(acnac).", "r²SCAN+rVV10": 3.2, "HSE06-D3(BJ)": 2.86, "rev-vdW-DF2": 2.54, "ωB97M-V": 3.24}, {"member": "dmae", "note": "[Al with 1 dmae] → [vacancy] + AlF₂(dmae).", "r²SCAN+rVV10": 3.77, "HSE06-D3(BJ)": 3.36, "rev-vdW-DF2": 3.03, "ωB97M-V": 3.67}, {"member": "hfac", "note": "[Al with 1 hfac] → [vacancy] + AlF₂(hfac). By a learned potential, the surface with 1 hfac on its Al atom and 1 F fewer is metastable by about 0.3 eV.", "r²SCAN+rVV10": 3.22, "HSE06-D3(BJ)": 2.63, "rev-vdW-DF2": 2.46, "RPBE": 0.47, "ωB97M-V": 3.03}, {"member": "tfac", "note": "[Al with 1 tfac] → [vacancy] + AlF₂(tfac).", "r²SCAN+rVV10": 3.28, "HSE06-D3(BJ)": 2.78, "rev-vdW-DF2": 2.57, "RPBE": 0.7, "ωB97M-V": 3.12}]}, {"quantity": "the energy of the whole removal from this site, in eV", "methods_and_checks": ["A model of a step in thermal atomic layer etching. Materials and reagents are varied systematically, so this pair needn't be a known or workable etch. Each value is the energy of its equation's right side less the left, so a large positive one is a very unfavourable step. What isn't in square brackets is a gas. Each gas is the one written molecule, though some would condense or form dimers, as those of Al and Ga do strongly. Plane-wave PAW DFT, with no zero-point terms. Learned potentials proposed the structures, r²SCAN+rVV10 converged them, and any other method is a single point on those. RPBE has no dispersion term, so can put a state that dispersion binds, as it does a large adsorbed molecule, far too high. This sort missed our check against the temperatures at which chlorosilanes and TiCl₄ begin to etch fluoride powders, which tests only an order. Over 17 cases, the energy of an atom's whole removal from one flat face in r²SCAN+rVV10 put 28 of 38 like pairs (74%) in the measured order, where the mark was 75% and chance gives 50%. Those cases rest on seven slabs, and no other ligand or sort of surface was tested. With two or more ligands on the atom, one search alone can miss a far lower form. "], "members": [{"member": "Br", "note": "[surface] + HBr → [vacancy] + AlF₂Br + HF.", "r²SCAN+rVV10": 3.73, "HSE06-D3(BJ)": 3.33, "rev-vdW-DF2": 3.1, "RPBE": 2.01, "ωB97M-V": 3.53}, {"member": "CF₃COO", "note": "[surface] + CF₃COOH → [vacancy] + AlF₂(CF₃COO) + HF.", "r²SCAN+rVV10": 3.28, "HSE06-D3(BJ)": 2.96, "rev-vdW-DF2": 2.7, "RPBE": 1.74, "ωB97M-V": 3.11}, {"member": "CH₃", "note": "[surface] + CH₄ → [vacancy] + AlF₂(CH₃) + HF.", "r²SCAN+rVV10": 5.28, "HSE06-D3(BJ)": 4.82, "rev-vdW-DF2": 4.52, "RPBE": 3.45, "ωB97M-V": 5.01}, {"member": "CH₃COO", "note": "[surface] + CH₃COOH → [vacancy] + AlF₂(CH₃COO) + HF.", "r²SCAN+rVV10": 3.01, "HSE06-D3(BJ)": 2.69, "rev-vdW-DF2": 2.44, "RPBE": 1.51, "ωB97M-V": 2.84}, {"member": "Cl", "note": "[surface] + HCl → [vacancy] + AlF₂Cl + HF.", "r²SCAN+rVV10": 3.73, "HSE06-D3(BJ)": 3.35, "rev-vdW-DF2": 3.09, "RPBE": 2.01, "ωB97M-V": 3.53}, {"member": "C₂H₅", "note": "[surface] + C₂H₆ → [vacancy] + AlF₂(C₂H₅) + HF.", "r²SCAN+rVV10": 5.38, "HSE06-D3(BJ)": 4.92, "rev-vdW-DF2": 4.61, "RPBE": 3.56, "ωB97M-V": 5.11}, {"member": "H", "note": "[surface] + H₂ → [vacancy] + AlHF₂ + HF.", "r²SCAN+rVV10": 5.14, "HSE06-D3(BJ)": 4.63, "rev-vdW-DF2": 4.37, "RPBE": 3.24, "ωB97M-V": 4.83}, {"member": "HCOO", "note": "[surface] + HCOOH → [vacancy] + AlF₂(HCOO) + HF.", "r²SCAN+rVV10": 3.16, "HSE06-D3(BJ)": 2.85, "rev-vdW-DF2": 2.59, "RPBE": 1.64, "ωB97M-V": 2.98}, {"member": "I", "note": "[surface] + HI → [vacancy] + AlF₂I + HF.", "r²SCAN+rVV10": 3.83, "HSE06-D3(BJ)": 3.41, "rev-vdW-DF2": 3.2, "RPBE": 2.09, "ωB97M-V": 3.64}, {"member": "Me₂amd", "note": "[surface] + H(Me₂amd) → [vacancy] + AlF₂(Me₂amd) + HF.", "r²SCAN+rVV10": 3.1, "HSE06-D3(BJ)": 2.71, "rev-vdW-DF2": 2.49, "RPBE": 1.56, "ωB97M-V": 2.92}, {"member": "NH₂", "note": "[surface] + NH₃ → [vacancy] + AlF₂(NH₂) + HF.", "r²SCAN+rVV10": 4.37, "HSE06-D3(BJ)": 3.99, "rev-vdW-DF2": 3.68, "RPBE": 2.66, "ωB97M-V": 4.14}, {"member": "NMe₂", "note": "[surface] + HNMe₂ → [vacancy] + AlF₂(NMe₂) + HF.", "r²SCAN+rVV10": 4.4, "HSE06-D3(BJ)": 4.02, "rev-vdW-DF2": 3.7, "RPBE": 2.74, "ωB97M-V": 4.18}, {"member": "OH", "note": "[surface] + H₂O → [vacancy] + AlF₂(OH) + HF.", "r²SCAN+rVV10": 3.96, "HSE06-D3(BJ)": 3.62, "rev-vdW-DF2": 3.29, "RPBE": 2.27, "ωB97M-V": 3.75}, {"member": "OiPr", "note": "[surface] + iPrOH → [vacancy] + AlF₂(OiPr) + HF.", "r²SCAN+rVV10": 3.98, "HSE06-D3(BJ)": 3.62, "rev-vdW-DF2": 3.3, "RPBE": 2.35, "ωB97M-V": 3.76}, {"member": "SCH₃", "note": "[surface] + CH₃SH → [vacancy] + AlF₂(SCH₃) + HF.", "r²SCAN+rVV10": 4.23, "HSE06-D3(BJ)": 3.82, "rev-vdW-DF2": 3.55, "RPBE": 2.49, "ωB97M-V": 4.05}, {"member": "acac", "note": "[surface] + Hacac → [vacancy] + AlF₂(acac) + HF.", "r²SCAN+rVV10": 2.32, "HSE06-D3(BJ)": 2.0, "rev-vdW-DF2": 1.81, "RPBE": 0.93, "ωB97M-V": 2.1}, {"member": "acnac", "note": "[surface] + Hacnac → [vacancy] + AlF₂(acnac) + HF.", "r²SCAN+rVV10": 2.43, "HSE06-D3(BJ)": 2.1, "rev-vdW-DF2": 1.91, "RPBE": 1.03, "ωB97M-V": 2.25}, {"member": "dmae", "note": "[surface] + Hdmae → [vacancy] + AlF₂(dmae) + HF.", "r²SCAN+rVV10": 2.6, "HSE06-D3(BJ)": 2.31, "rev-vdW-DF2": 2.07, "RPBE": 1.3, "ωB97M-V": 2.42}, {"member": "hfac", "note": "[surface] + Hhfac → [vacancy] + AlF₂(hfac) + HF.", "r²SCAN+rVV10": 2.56, "HSE06-D3(BJ)": 2.26, "rev-vdW-DF2": 2.05, "RPBE": 1.16, "ωB97M-V": 2.39}, {"member": "tfac", "note": "[surface] + Htfac → [vacancy] + AlF₂(tfac) + HF.", "r²SCAN+rVV10": 2.47, "HSE06-D3(BJ)": 2.16, "rev-vdW-DF2": 1.97, "RPBE": 1.08, "ωB97M-V": 2.26}], "agreement": {"margin": 0.03, "all methods but RPBE": {"on_each_member's_sign": {"agree": 20, "disagree": 0}, "on_each_pair's_order": {"agree": 184, "disagree": 0, "too_close_to_tell": 6}}, "all methods": {"on_each_member's_sign": {"agree": 20, "disagree": 0}, "on_each_pair's_order": {"agree": 184, "disagree": 0, "too_close_to_tell": 6}}, "HSE06-D3(BJ) against r²SCAN+rVV10": {"on_each_member's_sign": {"agree": 20, "disagree": 0}, "on_each_pair's_order": {"agree": 186, "disagree": 0, "too_close_to_tell": 4}, "mean_difference": -0.37, "mean_absolute_difference_as_percent_of_the_mean_size": 10.1, "mean_absolute_difference_in_changes_between_members_as_percent_of_their_mean_size": 6.2}, "rev-vdW-DF2 against r²SCAN+rVV10": {"on_each_member's_sign": {"agree": 20, "disagree": 0}, "on_each_pair's_order": {"agree": 186, "disagree": 0, "too_close_to_tell": 4}, "mean_difference": -0.626, "mean_absolute_difference_as_percent_of_the_mean_size": 17.2, "mean_absolute_difference_in_changes_between_members_as_percent_of_their_mean_size": 9.3}, "ωB97M-V against r²SCAN+rVV10": {"on_each_member's_sign": {"agree": 20, "disagree": 0}, "on_each_pair's_order": {"agree": 185, "disagree": 0, "too_close_to_tell": 5}, "mean_difference": -0.208, "mean_absolute_difference_as_percent_of_the_mean_size": 5.7, "mean_absolute_difference_in_changes_between_members_as_percent_of_their_mean_size": 3.7}, "RPBE against r²SCAN+rVV10": {"on_each_member's_sign": {"agree": 20, "disagree": 0}, "on_each_pair's_order": {"agree": 187, "disagree": 0, "too_close_to_tell": 3}, "mean_difference": -1.61, "mean_absolute_difference_as_percent_of_the_mean_size": 44.1, "mean_absolute_difference_in_changes_between_members_as_percent_of_their_mean_size": 17.9}}}, {"quantity": "the energy of the whole removal from the bulk crystal, in eV", "methods_and_checks": ["A model of a step in thermal atomic layer etching. Materials and reagents are varied systematically, so this pair needn't be a known or workable etch. Each value is the energy of its equation's right side less the left, so a large positive one is a very unfavourable step. What isn't in square brackets is a gas. Each gas is the one written molecule, though some would condense or form dimers, as those of Al and Ga do strongly. Plane-wave PAW DFT, with no zero-point terms. Learned potentials proposed the structures, r²SCAN+rVV10 converged them, and any other method is a single point on those. RPBE has no dispersion term, so can put a state that dispersion binds, as it does a large adsorbed molecule, far too high. This sort missed our check against the temperatures at which chlorosilanes and TiCl₄ begin to etch fluoride powders, which tests only an order. Over 17 cases, the energy of an atom's whole removal from one flat face in r²SCAN+rVV10 put 28 of 38 like pairs (74%) in the measured order, where the mark was 75% and chance gives 50%. Those cases rest on seven slabs, and no other ligand or sort of surface was tested. With two or more ligands on the atom, one search alone can miss a far lower form. "], "members": [{"member": "Br", "note": "[Al's share of the crystal] + HBr → AlF₂Br + HF.", "r²SCAN+rVV10": 3.65, "HSE06-D3(BJ)": 3.28, "rev-vdW-DF2": 3.07, "RPBE": 2.0, "ωB97M-V": 3.47}, {"member": "CF₃COO", "note": "[Al's share of the crystal] + CF₃COOH → AlF₂(CF₃COO) + HF.", "r²SCAN+rVV10": 3.19, "HSE06-D3(BJ)": 2.91, "rev-vdW-DF2": 2.68, "RPBE": 1.74, "ωB97M-V": 3.05}, {"member": "CH₃", "note": "[Al's share of the crystal] + CH₄ → AlF₂(CH₃) + HF.", "r²SCAN+rVV10": 5.2, "HSE06-D3(BJ)": 4.77, "rev-vdW-DF2": 4.5, "RPBE": 3.44, "ωB97M-V": 4.95}, {"member": "CH₃COO", "note": "[Al's share of the crystal] + CH₃COOH → AlF₂(CH₃COO) + HF.", "r²SCAN+rVV10": 2.93, "HSE06-D3(BJ)": 2.64, "rev-vdW-DF2": 2.42, "RPBE": 1.5, "ωB97M-V": 2.77}, {"member": "Cl", "note": "[Al's share of the crystal] + HCl → AlF₂Cl + HF.", "r²SCAN+rVV10": 3.64, "HSE06-D3(BJ)": 3.29, "rev-vdW-DF2": 3.07, "RPBE": 2.01, "ωB97M-V": 3.46}, {"member": "C₂H₅", "note": "[Al's share of the crystal] + C₂H₆ → AlF₂(C₂H₅) + HF.", "r²SCAN+rVV10": 5.3, "HSE06-D3(BJ)": 4.87, "rev-vdW-DF2": 4.59, "RPBE": 3.56, "ωB97M-V": 5.05}, {"member": "H", "note": "[Al's share of the crystal] + H₂ → AlHF₂ + HF.", "r²SCAN+rVV10": 5.05, "HSE06-D3(BJ)": 4.58, "rev-vdW-DF2": 4.35, "RPBE": 3.24, "ωB97M-V": 4.76}, {"member": "HCOO", "note": "[Al's share of the crystal] + HCOOH → AlF₂(HCOO) + HF.", "r²SCAN+rVV10": 3.08, "HSE06-D3(BJ)": 2.79, "rev-vdW-DF2": 2.57, "RPBE": 1.64, "ωB97M-V": 2.92}, {"member": "I", "note": "[Al's share of the crystal] + HI → AlF₂I + HF.", "r²SCAN+rVV10": 3.75, "HSE06-D3(BJ)": 3.35, "rev-vdW-DF2": 3.18, "RPBE": 2.09, "ωB97M-V": 3.58}, {"member": "Me₂amd", "note": "[Al's share of the crystal] + H(Me₂amd) → AlF₂(Me₂amd) + HF.", "r²SCAN+rVV10": 3.02, "HSE06-D3(BJ)": 2.66, "rev-vdW-DF2": 2.47, "RPBE": 1.56, "ωB97M-V": 2.86}, {"member": "NH₂", "note": "[Al's share of the crystal] + NH₃ → AlF₂(NH₂) + HF.", "r²SCAN+rVV10": 4.29, "HSE06-D3(BJ)": 3.93, "rev-vdW-DF2": 3.66, "RPBE": 2.66, "ωB97M-V": 4.07}, {"member": "NMe₂", "note": "[Al's share of the crystal] + HNMe₂ → AlF₂(NMe₂) + HF.", "r²SCAN+rVV10": 4.32, "HSE06-D3(BJ)": 3.97, "rev-vdW-DF2": 3.67, "RPBE": 2.73, "ωB97M-V": 4.12}, {"member": "OH", "note": "[Al's share of the crystal] + H₂O → AlF₂(OH) + HF.", "r²SCAN+rVV10": 3.88, "HSE06-D3(BJ)": 3.56, "rev-vdW-DF2": 3.27, "RPBE": 2.27, "ωB97M-V": 3.69}, {"member": "OiPr", "note": "[Al's share of the crystal] + iPrOH → AlF₂(OiPr) + HF.", "r²SCAN+rVV10": 3.9, "HSE06-D3(BJ)": 3.57, "rev-vdW-DF2": 3.28, "RPBE": 2.34, "ωB97M-V": 3.7}, {"member": "SCH₃", "note": "[Al's share of the crystal] + CH₃SH → AlF₂(SCH₃) + HF.", "r²SCAN+rVV10": 4.15, "HSE06-D3(BJ)": 3.77, "rev-vdW-DF2": 3.53, "RPBE": 2.49, "ωB97M-V": 3.98}, {"member": "acac", "note": "[Al's share of the crystal] + Hacac → AlF₂(acac) + HF.", "r²SCAN+rVV10": 2.24, "HSE06-D3(BJ)": 1.94, "rev-vdW-DF2": 1.79, "ωB97M-V": 2.04}, {"member": "acnac", "note": "[Al's share of the crystal] + Hacnac → AlF₂(acnac) + HF.", "r²SCAN+rVV10": 2.35, "HSE06-D3(BJ)": 2.04, "rev-vdW-DF2": 1.89, "RPBE": 1.02, "ωB97M-V": 2.18}, {"member": "dmae", "note": "[Al's share of the crystal] + Hdmae → AlF₂(dmae) + HF.", "r²SCAN+rVV10": 2.52, "HSE06-D3(BJ)": 2.26, "rev-vdW-DF2": 2.05, "RPBE": 1.3, "ωB97M-V": 2.36}, {"member": "hfac", "note": "[Al's share of the crystal] + Hhfac → AlF₂(hfac) + HF.", "r²SCAN+rVV10": 2.48, "HSE06-D3(BJ)": 2.2, "rev-vdW-DF2": 2.03, "RPBE": 1.16, "ωB97M-V": 2.32}, {"member": "tfac", "note": "[Al's share of the crystal] + Htfac → AlF₂(tfac) + HF.", "r²SCAN+rVV10": 2.39, "HSE06-D3(BJ)": 2.1, "rev-vdW-DF2": 1.95, "RPBE": 1.08, "ωB97M-V": 2.2}]}]}